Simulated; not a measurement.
{"film": "amorphous InGaZnO₄ of low density (4.75 g/cm³)", "defect": "one H in an oxygen vacancy", "series": "Single H atoms in oxygen vacancies in amorphous InGaZnO₄ of low density (4.75 g/cm³), from site to site", "method": "Plane-wave PAW DFT in our DFT code, at the one k-point (¼, ¼, ¼) and at the film's own fixed lattice. r²SCAN found the structures, with the middle of a smooth cutoff at 330 eV in the searches and then at 540 eV. HSE06, DD-PBE0 and HISS are single points at those structures, at 510 eV. DD-PBE0 has 1/ε∞ = 0.337 of exact exchange, by the film's calculated ε∞, and HISS is a double range-separated hybrid. An even number of electrons was relaxed without spin, and then tested for a lower magnetic state in r²SCAN, but in the hybrids only at saddles with a narrow gap. \"HSE06, relaxed\" is no single point, but has each structure converged again in HSE06. At each charge DFT relaxed starting structures about the site, and for a full shell that stayed there a learned potential proposed more. The lowest form at the site was taken, which needn't be the lowest in the cell. Where hops were searched, it then settled, step by step, into any lower minimum that it reaches with its electrons kept, either over less than 0.2 eV or, if that minimum is no hop away, by a way no higher than its lowest hop. Values are for the settled form unless they say otherwise. Only forms with the H on metal were searched, and a hydroxyl beside trapped electrons may lie lower. Further electrons count as the defect's if a metal within 4.2 Å of the H has a good share of them, so their trap may be a new bond beside it. Some starts at −1 moved metals or an O by 1 to 3 Å to make room for one, and how fast such a form arises is unknown. The learned potential followed up only the first round of those starts, and only where that gave a new or lower form. A formation energy has the Fermi level at the conduction edge, counts O from ½O₂ and H from ½H₂ at rest, and has Kumagai and Oba's correction for a charge's images. A level (q/q′) is the Fermi level at which those charges tie. Levels are counted from the same method's conduction edge in the perfect cell, with its atoms at rest, so a negative one is in the gap and a positive one in the band. That edge is at Γ, from a 2×2×2 mesh. Electrons that spread over more than a quarter of the atoms are the band's, and give no value. Atoms' shares and charges, lengths and harmonic wavenumbers are r²SCAN's. A free energy adds the ideal gas and three modes for each atom that comes or goes, and no other change in the film's vibrations or edges. To see whether the glass itself had relaxed, each full shell's form was undone, with any missing O put back in the best of up to 25 holes. A form one hop away wasn't, and may include such a gain. It's the end of one of the lowest few hops, and others may end lower. In, Ga and Zn count as bonded to O within 2.65, 2.35 and 2.5 Å, and to H within 2.45, 2.2 and 2.25. A bond to O is broken or made if it passes that by 0.15 Å on both sides. Coordinates are in Å from the O, the vacant site, the H or the middle of two H.", "film's_making": "The film is modelled by 8 cubic, periodic and stoichiometric cells of 168 atoms, with no surface and no hydrogen of their own. A learned potential cooled each from a melt, at 10 K/ps from 1,900 to 700 K, in a swollen box that it then released, which left it less dense, with wider voids. r²SCAN relaxed the cells to zero pressure, though a cube keeps a shear stress of about 1 GPa, and aged them: it put a vacancy (neutral, and +2) or a proton at each O, or a hydride beside each metal atom, relaxed, undid that and relaxed again, and kept any form that was over 0.04 eV lower with no O–O or metal–metal bond. A wider search can still find lower ones. A sputtered or ALD film isn't made so, and its structure may differ.", "known_errors": "At 34 sites r²SCAN's search was repeated with twice the effort and another seed. Of their 60 forms, 49 kept their energy within 0.05 eV. Seven came out lower, by up to 0.4 eV (about 30% of r²SCAN's gap), and four higher, by up to 0.75. Forms in five compositions were relaxed again in cells eight times as large, in r²SCAN at the lower cutoff and with no new search. Some bare vacancies then gave their electrons to the band, and fell by 0.4 to 1.5 eV (30% of r²SCAN's gap or more), so the small cell can hold forms that a film wouldn't. They were all three neutral ones whose filled level lay within 0.3 eV of the conduction edge, three of 13 from there to 0.7, and seven of nine at +1 within 0.6, but none of 13 deeper forms. With electrons kept at the defect, 39 levels moved by 0.05 eV (root mean square; 4% of that gap), and 81 formation energies by 0.06, but 20 others, in which more than five atoms move over 0.5 Å, by 0.18 (15%). At the same structures, 16 r²SCAN levels differed in VASP by 0.04 eV, and 40 formation energies by 0.07 (root mean squares; 3 and 5% of the gap). From each method's conduction edge, 29 levels lay on average 0.57 eV higher in r²SCAN than in the RPA with G₀W₀'s edge, and 0.40 higher in HSE06 (19 and 14% of G₀W₀'s gap). DD-PBE0's and HISS's differed from the RPA's by 2 and 5% of it (root mean squares), though their gaps are 17% wider. Those tests were made before starts that rearrange the film were added at −1. With about twice the starts, that form's energy then stayed within 0.05 eV at 11 of 16 sites, fell at two, by up to 0.7 eV (about half of r²SCAN's gap), and rose at three, by up to 0.5. In cells eight times as large, 20 forms with two electrons trapped beside one H were relaxed again too. Five of the nine whose filled level lay over r²SCAN's conduction edge or within 0.3 eV of it gave them to the band, but none of 11 deeper ones. With their electrons kept, their levels moved by 0.05 eV (root mean square; 3% of r²SCAN's gap). ", "lab_check": "We found no measured thermodynamic level or formation energy of this defect in an amorphous film, so those and their trends with composition are unchecked. In crystalline ZnO, r²SCAN makes H on an O site a shallow donor, as is observed. Five of hydrogen's harmonic wavenumbers in crystalline ZnO and In₂O₃ were 5.3% from measured ones in r²SCAN (root mean square, with the stretches' anharmonicity taken out), which just misses our bar of 5%. This defect's two were 8% low and 5% high. HSE06's gap of amorphous InGaZnO₄ is 21% under measured ones, and DD-PBE0's and HISS's are 8 to 9% over.", "cell": {"atoms": "In24 Ga24 Zn24 O96", "side_Å": 13.84, "film's_density_g/cm³": 4.75}, "site": "cell 6, site 84 (InGa2Zn), an O that was chosen at random, apart from its cell's others", "that_O_in_the_perfect_film": {"its_metals_(and_how_many_O_each_has)": "Ga at 1.84 Å (4 O), Ga at 2.02 Å (5 O), In at 2.25 Å (6 O), Zn at 2.35 Å (5 O)", "Bader_charge_e": -1.32, "electron's_potential_energy_over_the_mean_at_O_eV": 0.06, "atoms_within_3.5_Å_xyz": "O 0.00 0.00 0.00; Ga -1.12 -1.12 0.93; Ga 1.49 -0.61 -1.21; In 1.36 1.36 1.17; Zn -1.75 1.57 0.18; O 2.69 0.07 0.18; O -0.59 2.02 1.78; O 0.80 -2.43 -1.23; O -2.51 0.13 1.33; O 1.15 0.60 -2.56; Ga 0.24 2.14 -2.08; O 1.31 2.64 -0.62; O -1.89 -2.48 -0.02; O -0.57 -1.83 2.52; O -1.49 2.47 -1.52; O 1.73 0.10 2.94"}, "cell's_gap_eV": {"r²SCAN": 1.45, "HSE06": 2.57, "DD-PBE0": 4.1, "HISS": 3.4, "HSE06, relaxed": 2.64}, "calculated_static_permittivity_in_the_correction": 8.0, "charges": [{"charge": "+1", "starting_structures": "27", "hydrogen_is": "H on metal", "hydrogen": [{"nearest_O_Å": 2.676, "its_metals": "Ga at 1.58 Å (3 O), In at 2.43 Å (5 O)", "Bader_charge_e": -0.45}], "from_the_chosen_site_Å": 0.43, "film's_change": {"furthest_move": "Zn by 0.86 Å", "move_over_0.5_Å": "1 Zn and 1 O", "bonds_broken": "1 Zn–O"}, "atoms_within_3.5_Å_xyz": "H 0.00 0.00 0.00; Ga -1.14 -0.83 0.72; Ga 1.61 -0.43 -1.63; In 1.49 1.70 0.87; O 2.65 0.31 -0.19; O -0.50 2.25 1.37; Zn -1.85 1.97 -0.12; O 0.53 0.58 -2.59; O -2.51 0.47 0.98; O 0.91 -2.19 -1.45; O -0.63 -1.51 2.33; O -1.85 -2.20 -0.25; O 1.79 0.38 2.58; O 1.39 2.81 -1.02; Ga 0.24 2.34 -2.43; Zn -0.27 -3.38 -0.53", "H's_wavenumbers_cm⁻¹": [1810, 771, 613], "formation_energy_eV": {"r²SCAN": 3.4, "HSE06": 3.41, "DD-PBE0": 4.08, "HISS": 3.87, "HSE06, relaxed": 3.44}, "of_which_the_images'_correction_in_r²SCAN_eV": 0.14, "a_lower_form_one_hop_away": {"hop": "from H on metal to a hydroxyl", "barrier_in_r²SCAN_eV": 0.84, "formation_energy_eV": {"r²SCAN": 3.26, "HSE06": 3.25, "DD-PBE0": 4.01, "HISS": 3.92, "HSE06, relaxed": 3.28}}, "to_add_for_a_free_energy_eV": {"note": "Those two gases can't be in equilibrium together. In H₂, water sets a far lower potential for O, which wasn't calculated."}}, {"charge": "0", "starting_structures": "11, of which 5 gave electrons to the conduction band", "hydrogen_is": "H on metal", "hydrogen": [{"nearest_O_Å": 2.636, "its_metals": "Ga at 1.57 Å (3 O)", "Bader_charge_e": -0.45}], "trapped_electrons": {"of_the_highest_filled_level": "In with 4 O has 18% (and gains 0.37 e), In with 4 O has 17% (and gains 0.24 e)", "closest_of_those_metals": "In–In at 3.33 Å, against 3.53 in the perfect film"}, "from_the_chosen_site_Å": 0.47, "film's_change": {"furthest_move": "O by 1.73 Å", "move_over_0.5_Å": "3 O, 1 Zn and 1 Ga", "bonds_broken": "1 In–O and 1 Zn–O", "bonds_made": "1 Ga–O"}, "trapped_electrons'_Kohn–Sham_level_eV": {"r²SCAN": -0.32, "HSE06": -0.79, "DD-PBE0": -2.03, "HISS": -1.21, "HSE06, relaxed": -0.85}, "formation_energy_eV": {"r²SCAN": 4.73, "HSE06": 4.62, "DD-PBE0": 4.76, "HISS": 5.0, "HSE06, relaxed": 4.61}}, {"charge": "−1", "starting_structures": "118, of which 61 gave electrons to the conduction band, 2 trapped their charge elsewhere in the film and 8 went to another place or bonding", "hydrogen_is": "H on metal", "hydrogen": [{"nearest_O_Å": 2.695, "its_metals": "Ga at 1.57 Å (3 O)", "Bader_charge_e": -0.44}], "trapped_electrons": {"of_the_highest_filled_level": "In with 4 O has 20% (and gains 0.51 e), In with 4 O has 19% (and gains 0.61 e)", "closest_of_those_metals": "In–In at 2.88 Å, against 3.53 in the perfect film"}, "from_the_chosen_site_Å": 0.44, "film's_change": {"furthest_move": "O by 1.98 Å", "move_over_0.5_Å": "3 O, 1 Zn, 1 Ga and 1 In", "bonds_broken": "1 In–O and 1 Zn–O", "bonds_made": "1 In–O and 1 Ga–O"}, "atoms_within_3.5_Å_xyz": "H 0.00 0.00 0.00; Ga -1.05 -0.81 0.84; Ga 1.64 -0.39 -1.73; In 1.66 1.75 0.98; Zn -1.79 1.97 -0.05; O -0.45 2.23 1.44; O 2.66 0.32 -0.35; O -2.49 0.46 1.06; O 0.90 -2.16 -1.53; O 0.56 0.63 -2.69; O -1.80 -2.17 -0.14; O -0.47 -1.46 2.44; O 1.39 2.82 -0.98; Ga 0.26 2.37 -2.41; Zn -0.27 -3.34 -0.60", "H's_wavenumbers_cm⁻¹": [1874, 740, 589], "trapped_electrons'_Kohn–Sham_level_eV": {"r²SCAN": -0.31, "HSE06": -0.87, "DD-PBE0": -2.12, "HISS": -1.31, "HSE06, relaxed": -0.96}, "formation_energy_eV": {"r²SCAN": 4.71, "HSE06": 4.34, "DD-PBE0": 3.9, "HISS": 4.46, "HSE06, relaxed": 4.31}, "of_which_the_images'_correction_in_r²SCAN_eV": 0.12, "to_add_for_a_free_energy_eV": {"note": "Those two gases can't be in equilibrium together. In H₂, water sets a far lower potential for O, which wasn't calculated."}}], "level_(+1/−1)_from_the_conduction_edge_eV": {"r²SCAN": 0.65, "HSE06": 0.46, "DD-PBE0": -0.09, "HISS": 0.3, "HSE06, relaxed": 0.43}, "that_level_with_the_lower_forms_one_hop_away_eV": {"r²SCAN": 0.72, "HSE06": 0.55, "DD-PBE0": -0.05, "HISS": 0.27, "HSE06, relaxed": 0.51}, "stable_charge_at_the_conduction_edge,_before_any_hop": {"r²SCAN": "+1", "HSE06": "+1", "DD-PBE0": "−1", "HISS": "+1", "HSE06, relaxed": "+1"}, "those_methods_agree_on_it": false, "formation_energy_of_this_site's_vacancy_with_no_H,_before_any_settling_elsewhere,_by_charge_eV": {"0": {"r²SCAN": 4.22, "HSE06": 4.06, "DD-PBE0": 4.27, "HISS": 4.53, "HSE06, relaxed": 4.06}}, "energy_of_filling_it_from_H₂,_for_each_H,_with_electrons_at_the_conduction_edge_eV": {"from charge 0 to +1": {"r²SCAN": -0.82, "HSE06": -0.65, "DD-PBE0": -0.19, "HISS": -0.66, "HSE06, relaxed": -0.62}}, "notes": ["At charge 0, in r²SCAN, the highest filled level lies over the conduction edge or within 0.6 eV of it, so in a larger cell the band may take its electrons.", "At charge −1, the film doesn't go back once the defect is undone, but in r²SCAN stays 0.24 eV over where it began."], "note_on_the_runs": "A run of rough relaxations has up to four, with the time of all and the steps of the longest.", "run_times": ["rough r²SCAN relaxations of a search, in our DFT code, 15 runs (168 atoms): 63 to 423 s each on 8 vCPUs (AMD EPYC).", "relaxations with a learned potential, and not DFT, 2 runs (168 atoms): 6 s each on one shared H100.", "rough r²SCAN relaxations of a search, in our DFT code, 58 runs (168 atoms): 170 to 2,655 s each on 4 vCPUs (AMD EPYC, AMD EPYC 9755, Intel Xeon).", "r²SCAN relaxation and single point, in our DFT code, 6 runs (168 atoms): 246 to 677 s each on 8 vCPUs (AMD EPYC, AMD EPYC 9755, Intel Xeon).", "single points in HSE06, DD-PBE0, HISS, with the search for lower states, in our DFT code, 3 runs (168 atoms): 63 to 190 s each on one H100.", "HSE06 relaxation and single point, in our DFT code, 4 runs (168 atoms): 25 to 82 s each on one H100.", "single points in HSE06, DD-PBE0, HISS, with the search for lower states, in our DFT code, 2 runs (168 atoms): 61 to 76 s each on one H200.", "HSE06 relaxation and single point, in our DFT code (168 atoms): 26 s on one H200.", "r²SCAN force constants by finite differences, in our DFT code, 3 runs (168 atoms): 231 to 377 s each on 8 vCPUs (AMD EPYC, AMD EPYC 9755).", "the molecule O₂ in each method, in our DFT code (2 atoms): 75 s on one H200.", "the molecule H₂ in each method, in our DFT code (2 atoms): 55 s on one H200.", "single points in r²SCAN, HSE06, DD-PBE0, HISS, with the search for lower states, in our DFT code (168 atoms): 139 s on one H200.", "single points in HSE06, with the search for lower states, in our DFT code (168 atoms): 41 s on one H200."]}